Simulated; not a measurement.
{"formula": "PbTe", "space_group": "Fm-3m", "property": "the optical frequencies, with the atoms that move in each", "method": {"name": "lattice dynamics at Γ, starting from the crystal as relaxed in LDA", "program": "our DFT code", "run_in": "LDA", "as_run": ["Our DFT code calculated the vibrations at Γ by perturbation theory in LDA, for the relaxed crystal."], "in_general": "The harmonic frequencies at the zone centre of the primitive cell are calculated in the ground state's own method and magnetic order, for a metal or an insulator. They leave out the longitudinal shift, anharmonicity and the rest of the zone, so they can't show that a crystal is stable. Against 15 or more crystals' measurements, r²SCAN's and HSE06's highest frequency was typically 2 or 3% off, more if soft. Our DFT code gives the force constants, or VASP the forces on displaced atoms, from which our own scripts take them. The scripts impose the crystal's symmetry and the acoustic sum rule, and find the modes."}, "notes": ["Our DFT code calculated the vibrations at Γ by perturbation theory in LDA, for the relaxed crystal."], "structure": {"cell": {"a": 6.38}, "sites": [["Pb", "4a", 0, 0, 0], ["Te", "4b", 0.5, 0.5, 0.5]], "relaxed_in": "LDA", "starting_structure": "a measured one from the Crystallography Open Database"}, "values": {"lowest_optical_vibration_at_Γ_in_cm⁻¹": 47, "highest_vibration_at_Γ_without_the_longitudinal_shift_in_cm⁻¹": 47}, "notes_on_the_results": {"notes": ["Optical vibrations at Γ in cm⁻¹: 47 (×3). Its kinetic energy is 62% Te and 38% Pb. In a polar crystal these are the transverse frequencies.", "Each element's frequency in cm⁻¹, if one of its atoms moved in every primitive cell, all in step, with the other atoms held, as a root mean square over sites and directions: Pb 29 and Te 37. The root mean square of all the frequencies at Γ, with the three acoustic ones as zero, is 33 cm⁻¹."]}, "run_times": {"this_calculation": ["Our DFT code, LDA DFPT Γ-point phonons with their ground state, 2 runs (2 atoms): 6 s (8×8×8 k-mesh) and 51 s (13×13×13 k-mesh) on 4 vCPUs (Intel Xeon)."]}}